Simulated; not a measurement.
{"series": "Loss of Cl from CClₙH₄₋ₙ as a radical, in the gas", "what_changes": "the number of Cl ligands, n", "about": "These values are gathered from the members' own records, and the series may have further members that aren't given here. A pair of members is compared in the methods that have both. The methods disagree on it if two put it in opposite orders, each by more than any stated margin, and it's otherwise too close to tell if one is within that margin. Signs are counted likewise. A percentage is null where the mean size is within the margin. Agreement between methods doesn't show that they're right.", "quantities": [{"quantity": "the reaction's enthalpy at 298 K, in kJ/mol", "methods_and_checks": ["Single points, in Gaussian bases, on PBE0-D3(BJ) structures, with shared vibrational and spin–orbit terms. CCSD(T) is in a triple-zeta basis, with MP2's correction to quadruple zeta. A member may never have been made. The check that follows covers only the members that are marked as within it. On 36 measured main-group bond enthalpies (nearly all to H, halogens or alkyls, and none of them to Ga or In), ωB97M-V is off by a mean of 10 kJ/mol (3.1%), and passes the marks that were set beforehand."], "members": [{"member": "CH3Cl", "note": "It's within the check.", "ωB97M-V": 353.4, "PBE0-D3(BJ)": 348.9, "r²SCAN-D4": 334.4, "ωB97M(2)": 351.2, "CCSD(T)": 342.1}, {"member": "CH2Cl2", "note": "It's within the check.", "ωB97M-V": 331.8, "PBE0-D3(BJ)": 325.1, "r²SCAN-D4": 313.9, "ωB97M(2)": 330.6, "CCSD(T)": 323.7}, {"member": "CHCl3", "note": "It's within the check.", "ωB97M-V": 311.2, "PBE0-D3(BJ)": 300.5, "r²SCAN-D4": 291.9, "ωB97M(2)": 310.5, "CCSD(T)": 305.0}, {"member": "CCl4", "note": "It's within the check.", "ωB97M-V": 286.8, "PBE0-D3(BJ)": 271.6, "r²SCAN-D4": 264.8, "ωB97M(2)": 286.4, "CCSD(T)": 281.4}], "agreement": {"margin": 4.0, "all methods": {"on_each_member's_sign": {"agree": 4, "disagree": 0}, "on_each_pair's_order": {"agree": 6, "disagree": 0}}, "PBE0-D3(BJ) against ωB97M-V": {"on_each_member's_sign": {"agree": 4, "disagree": 0}, "on_each_pair's_order": {"agree": 6, "disagree": 0}, "mean_difference": -9.27, "mean_absolute_difference_as_percent_of_the_mean_size": 2.9, "mean_absolute_difference_in_changes_between_members_as_percent_of_their_mean_size": 16.4}, "r²SCAN-D4 against ωB97M-V": {"on_each_member's_sign": {"agree": 4, "disagree": 0}, "on_each_pair's_order": {"agree": 6, "disagree": 0}, "mean_difference": -19.6, "mean_absolute_difference_as_percent_of_the_mean_size": 6.1, "mean_absolute_difference_in_changes_between_members_as_percent_of_their_mean_size": 5.7}, "ωB97M(2) against ωB97M-V": {"on_each_member's_sign": {"agree": 4, "disagree": 0}, "on_each_pair's_order": {"agree": 6, "disagree": 0}, "mean_difference": -1.12, "mean_absolute_difference_as_percent_of_the_mean_size": 0.4, "mean_absolute_difference_in_changes_between_members_as_percent_of_their_mean_size": 2.7}, "CCSD(T) against ωB97M-V": {"on_each_member's_sign": {"agree": 4, "disagree": 0}, "on_each_pair's_order": {"agree": 6, "disagree": 0}, "mean_difference": -7.75, "mean_absolute_difference_as_percent_of_the_mean_size": 2.4, "mean_absolute_difference_in_changes_between_members_as_percent_of_their_mean_size": 8.9}}}, {"quantity": "the length of the bond that breaks, in Å", "methods_and_checks": ["Relaxed in PBE0-D3(BJ), in the DFT code. On 33 measured gas-phase bond lengths, PBE0-D3(BJ) is off by a mean of 0.009 Å (0.5%), and passes the marks that were set beforehand."], "members": [{"member": "CH3Cl", "PBE0-D3(BJ)": 1.774}, {"member": "CH2Cl2", "PBE0-D3(BJ)": 1.763}, {"member": "CHCl3", "PBE0-D3(BJ)": 1.759}, {"member": "CCl4", "PBE0-D3(BJ)": 1.763}]}]}